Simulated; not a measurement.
{"formula": "C28H46Ni", "space_group": "P-1", "property": "relaxed structure and formation energy", "method": {"name": "r²SCAN+rVV10", "program": "dft", "known_error": "On molecular and organic crystals with hydrogen in our tests, none with a Hubbard U, it put 14 formation energies 0.1 eV per atom below their measured enthalpies, and made volumes 5% too small, on average. Its competing phases and elements may have used any of our builds. Put on one zero, their energies agreed within 0.13 meV per atom in nine of ten, but about one magnetic run in fifty ended in another state."}, "notes": ["The hull is built from a list of measured and predicted phases of these elements, in the same method. Most of those were relaxed by a learned potential and then loosely by DFT, which in a few left the potential's cell as it was.", "In our tests the cohesive energies of 22 transition metals missed by 0.4 eV per atom on average, and a compound carries its elements' errors in proportion.", "The formation energy leaves out zero-point energy, which matters with so much hydrogen.", "The cohesive energy is relative to free atoms, and not to free molecules.", "An organic compound can lie far above the hull and still keep, since its bonds change only over high barriers.", "The groups are judged by their atoms' distances, and leave out bonds to metals.", "A label such as C1 counts that element's sites, in the structure's order.", "Our list of phases has no other structure of this formula, so none was compared.", "Without a U, the gap in r²SCAN+rVV10 of a compound with moments on an open d shell can be several times too narrow.", "r²SCAN+rVV10 can choose the wrong magnetic order, or give one to a crystal that really has none."], "caution": "Some of these results are doubtful; see the notes after them.", "values": {"formation_energy_eV_per_atom": -0.113, "energy_above_hull_meV_per_atom": 85, "cohesive_energy_eV_per_atom": 4.49, "band_gap_eV": 1.56, "gap_is_direct": false, "least_direct_gap_eV": 3.12, "density_g_per_cm3": 1.24, "volume_Å3_per_atom": 7.88, "magnetic_order": "ferromagnetic", "kind_of_order_is_decided_in_this_method": false, "net_moment_μB_per_formula_unit": 2.0, "covalent_groups_of_non_metals_per_formula_unit": {"C14H23": 2}, "dimensions_of_bonding": 0, "is_polar": false, "nearest_neighbours_Å": {"C–H": 1.08, "C–C": 1.43, "Ni–C": 2.16}, "neighbours": {"Ni": "10 C (2 at 2.16, 2 at 2.17 and 6 at 2.18 Å)", "C1, C6 and C12": "1 H at 1.10 Å and 3 C at 1.50 to 1.53 Å", "C2, C7, C8, C11, C13 and C14": "3 H at 1.09 Å and 1 C at 1.53 Å", "C3, C5 and C9": "3 C at 1.43 to 1.51 Å and 1 Ni at 2.18 Å", "C4 and C10": "1 H at 1.08 Å, 2 C at 1.43 Å (C–C–C 109°) and 1 Ni at 2.16 to 2.17 Å", "H1, H2, H3, H4, H5, H6, H7, H8, H9, H10, H11, H12, H13, H14, H15, H16, H17, H18, H19, H20, H21, H22 and H23": "1 C at 1.08 to 1.10 Å"}, "lowest_mixture_of_other_formulas": [{"formula": "CH4", "space_group": "I-43m", "share_of_atoms": 0.767, "formation_energy_eV_per_atom": -0.258, "structure_is_from": "the Materials Project"}, {"formula": "C", "share_of_atoms": 0.22}, {"formula": "Ni", "share_of_atoms": 0.013}], "energy_above_that_mixture_meV_per_atom": 85}, "structure": {"cell": {"a": 8.406, "b": 8.885, "c": 9.076, "alpha": 82.93, "beta": 81.56, "gamma": 61.96}, "sites": [["Ni", "1a", 0, 0, 0], ["C", "2i", 0.0415, 0.2135, 0.2582], ["C", "2i", 0.0576, 0.6101, 0.6771], ["C", "2i", 0.0752, 0.8062, 0.8409], ["C", "2i", 0.1139, 0.7263, 0.9869], ["C", "2i", 0.1814, 0.8946, 0.8007], ["C", "2i", 0.193, 0.9899, 0.6542], ["C", "2i", 0.2258, 0.1862, 0.1795], ["C", "2i", 0.247, 0.1285, 0.6691], ["C", "2i", 0.2442, 0.7627, 0.0377], ["C", "2i", 0.2847, 0.867, 0.9218], ["C", "2i", 0.2988, 0.5563, 0.2634], ["C", "2i", 0.3186, 0.7104, 0.1874], ["C", "2i", 0.328, 0.8654, 0.5396], ["C", "2i", 0.4835, 0.3263, 0.8248], ["H", "2i", 0.0225, 0.4027, 0.4006], ["H", "2i", 0.0549, 0.6493, 0.0483], ["H", "2i", 0.0647, 0.1173, 0.3516], ["H", "2i", 0.0588, 0.0516, 0.6127], ["H", "2i", 0.0816, 0.51, 0.7668], ["H", "2i", 0.1583, 0.2145, 0.7551], ["H", "2i", 0.1891, 0.5871, 0.6184], ["H", "2i", 0.2102, 0.2793, 0.0847], ["H", "2i", 0.1573, 0.582, 0.2841], ["H", "2i", 0.2417, 0.2039, 0.5635], ["H", "2i", 0.2402, 0.8178, 0.2594], ["H", "2i", 0.3025, 0.0586, 0.1379], ["H", "2i", 0.3053, 0.2024, 0.2556], ["H", "2i", 0.2878, 0.7698, 0.5201], ["H", "2i", 0.3399, 0.933, 0.4329], ["H", "2i", 0.3857, 0.072, 0.699], ["H", "2i", 0.3554, 0.5209, 0.3708], ["H", "2i", 0.3773, 0.9188, 0.925], ["H", "2i", 0.3727, 0.4464, 0.1945], ["H", "2i", 0.3972, 0.4389, 0.8884], ["H", "2i", 0.462, 0.7982, 0.58], ["H", "2i", 0.4376, 0.3512, 0.7137], ["H", "2i", 0.463, 0.2192, 0.8792]], "relaxed_in": "r²SCAN+rVV10", "before_relaxation": {"source": "a measured one from the Crystallography Open Database", "space_group": "P-1", "cell": {"a": 8.753, "b": 9.081, "c": 9.26, "alpha": 79.75, "beta": 80.04, "gamma": 61.76}, "sites": [["Ni", "1a", 0, 0, 0], ["C", "2i", 0.0388, 0.2092, 0.2421], ["C", "2i", 0.061, 0.6249, 0.6882], ["C", "2i", 0.0764, 0.8085, 0.8512], ["C", "2i", 0.1138, 0.7279, 0.9974], ["C", "2i", 0.1787, 0.8962, 0.8059], ["C", "2i", 0.1929, 0.9909, 0.6569], ["C", "2i", 0.207, 0.2002, 0.1569], ["C", "2i", 0.2312, 0.1365, 0.6651], ["C", "2i", 0.239, 0.7634, 0.0436], ["C", "2i", 0.2781, 0.8672, 0.9247], ["C", "2i", 0.2999, 0.5505, 0.2683], ["C", "2i", 0.3134, 0.706, 0.191], ["C", "2i", 0.3341, 0.8721, 0.5512], ["C", "2i", 0.4988, 0.3241, 0.824], ["H", "2i", 0.0096, 0.3804, 0.3774], ["H", "2i", 0.0642, 0.6626, 0.0535], ["H", "2i", 0.0694, 0.1168, 0.3222], ["H", "2i", 0.0811, 0.0375, 0.6159], ["H", "2i", 0.0878, 0.5321, 0.7644], ["H", "2i", 0.144, 0.2103, 0.7326], ["H", "2i", 0.1672, 0.6192, 0.634], ["H", "2i", 0.1804, 0.2901, 0.078], ["H", "2i", 0.1801, 0.5723, 0.2814], ["H", "2i", 0.2297, 0.1977, 0.569], ["H", "2i", 0.2445, 0.7967, 0.254], ["H", "2i", 0.2721, 0.0943, 0.117], ["H", "2i", 0.275, 0.2104, 0.222], ["H", "2i", 0.3045, 0.7863, 0.5384], ["H", "2i", 0.342, 0.9346, 0.4575], ["H", "2i", 0.3439, 0.0932, 0.6989], ["H", "2i", 0.3437, 0.5218, 0.3628], ["H", "2i", 0.3563, 0.9096, 0.9243], ["H", "2i", 0.3673, 0.4589, 0.2096], ["H", "2i", 0.4285, 0.4099, 0.888], ["H", "2i", 0.4441, 0.8208, 0.5914], ["H", "2i", 0.4563, 0.3596, 0.7286], ["H", "2i", 0.4929, 0.2219, 0.8648]]}}, "measured": ["Measured at an unlisted temperature: a = 8.753 Å, b = 9.081 Å, c = 9.260 Å, α = 79.75°, β = 80.04° and γ = 61.76° (Weismann et al., Organometallics, 2011; COD 4064866). The relaxed volume is 6.9% smaller. In the measured cell, the relaxed fractional coordinates put every atom but H within 0.27 Å of its measured place, and every H within 0.42 Å. A measured place of H is often rough, above all where it was found with X-rays, which hardly see H and put it too near the atom that it is bonded to."], "notes_on_the_results": {"notes": ["DFT reaches this structure both by itself and after a learned potential has taken the relaxation's first steps. No distortion of lower symmetry was looked for, except any that an order of spins or orbitals brings, so the crystal may be unstable against one.", "Another state ties with parallel spins, which are shown by convention.", "Its volume ends 7% smaller than in the measured structure from which it began. The calculation leaves out thermal and zero-point expansion.", "The strongest bonds, judged by their lengths, form separate NiC₂₈H₄₆ groups, and the shortest contact between those is H–H at 2.28 Å. Between atoms other than H it is C–C at 3.61 Å.", "The formation energy is relative to ferromagnetic fcc Ni, graphite and H₂ molecules.", "The magnetic order is undecided, since the lowest states are too close to rank with confidence. The spins lie 8.4 Å or more apart and hardly couple, so they would be paramagnetic at all but the lowest temperatures.", "The gap depends on the order: in r²SCAN+rVV10 and on the same k-points, another state, with opposed spins and no net moment, has a gap that is 0.08 eV wider.", "The band gap runs from the top of the valence bands at the zone-boundary point k = (0.5, 0, 0) in the majority spin to the bottom of the conduction bands at the zone-boundary point k = (0, 0, 0.5) in the other. The least direct gap within one spin lies at the zone-boundary point k = (0, 0, 0.5). Here k is in the reciprocal axes of the conventional cell."]}, "run_times": {"relaxation_and_ground_state": ["The learned potential PET-OMat, first guess at the structure, which DFT may not use (75 atoms): 35 s on 4 vCPUs (Intel Xeon).", "r²SCAN+rVV10 single point, 19 runs: from 8 s (75 atoms, 18 k-points, light settings) to 56 s (75 atoms, 80 k-points, spin-polarised) on 16 vCPUs (AMD EPYC), summing to 5.2 min.", "r²SCAN+rVV10 relaxation, 10 runs: from 19 s (75 atoms, 40 k-points, 2 steps) to 87 s (75 atoms, 3×3×3 k-mesh, 24 steps) on 16 vCPUs (AMD EPYC), summing to 7.2 min.", "r²SCAN+rVV10 single point with band energies, 2 runs (75 atoms, 80 k-points, spin-polarised): 72 s (bands at 59 k-points) and 76 s (bands at 107 k-points) on 16 vCPUs (AMD EPYC).", "Together these used 4.0 vCPU-hours."]}}